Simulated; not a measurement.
{"property": "core-level binding energies and their shifts (XPS)", "surface": "bare Ge(100), with buckled dimers (p(2×2))", "species": "GeH4 (germane), after a reaction on the surface. It is split into GeH3 (bonded to the surface's Ge) and H (bonded to the surface's Ge). Within the adsorbate 1 Ge–H bond opened.", "series": ["Core levels of the products of the adsorption of the hydrides of Ge, As, Se and Br on bare Ge(100), with buckled dimers (p(2×2)), changing the element", "Core levels of the products of the adsorption of the compounds MH4 on bare Ge(100), with buckled dimers (p(2×2)), changing the central atom M", "Core levels of the products of the adsorption of GeH4 on the bare (100) faces of group IV, changing the crystal", "Core levels of the products of the adsorption of GeH4 on Ge(100), changing how the surface is ended"], "slab": "The slab was cut from the bulk crystal, with 7 atomic layers and an H-capped back. The lowest 2 layers and their H are held. Here its cell has 57 Ge and 20 H in all, on 1.28 nm², which makes 0.78 of the added species per nm². The p(2×2) buckling stands in for the real face's closely related c(4×2).", "definition": "A binding energy is the energy that takes one electron out of that atom's core shell, with the other electrons relaxed and the nuclei held, as in the main line of an X-ray photoelectron spectrum (XPS). It counts from the clean face's vacuum level, with the substrate's own lines held where they are on the clean face, as spectra are aligned in practice. A measured spectrum counts from the sample's Fermi level, and so lies several eV lower, so it's the distances between the lines here, the substrate's included, that compare with one. A shift is this line less the other, so that a positive one is a higher binding energy. Its initial-state part is the change in the depth of the shell's Kohn–Sham level without a hole, and its final-state part is the rest, which is negative where the hole is better screened. Satellites, multiplets and vibrations are left out.", "method": "Plane-wave PAW DFT in VASP 6.6.1, in r²SCAN, HSE06 and PBEsol, all on that one structure, with a cutoff of 450 eV, real-space projectors, Gaussian smearing of 0.05 eV, a shifted 2×2 mesh, and the Coulomb kernel cut off across the vacuum. The PAW files are Ge_d and H. Each energy is the difference of two self-consistent total energies, with and without the hole (ΔSCF). The hole is spherical and has no spin, and the rest of the core is frozen. The runs have no spin. The electron leaves the slab. Our own classical correction turns the thin slab, with a hole in every cell, into a thick solid with one hole. It treats the hole as a charge in a layered dielectric (after Komsa and Pasquarello, Phys. Rev. Lett. 110, 095505, 2013), whose permittivity is the slab's own answer to a field in r²SCAN. With a hole the bands' fillings are held, with few or no empty bands, so VASP's warnings of too few bands and of their order are expected. The energy is minimised until a step gains under 3 meV, or for at most 16 steps (twice, if those still gain over 30), in PBEsol from the ground state's orbitals, and then in each other functional from the last one's. That aims at the state which grows out of the ground state, though where the hole pulls an empty level down, electrons can drift into it. Ge's 3d shell is in the valence, so a hole in its 3p shell stands in for one in 3d. HSE06 took one point of that mesh, plus r²SCAN's change from there to the whole mesh. Charges are Bader's, from critic2, and count the hole's own. They're only a rough guide to a shift, since a hole makes its atom's basin swell, and the border between two atoms of one element moves easily. So a species' gain of Bader electrons overstates what the hole draws from the slab, most of all where its atom is bonded to the surface. A bond here is a distance within about 0.4 Å of the sum of two covalent radii.", "scale": "The calculation gives only differences, so each functional is made to match one measured line of each element, which no shift depends on: Ge 3d5/2 at 36.85 eV in GeH4 gas (our estimate from the unresolved doublet's 36.9 eV in Perry and Jolly, 1973, on a later calibration).", "known_errors": "Our lab check was on bare and ended faces of Si, Ge, diamond and SiC, small organic molecules on Si and Ge, and bare III–V faces. r²SCAN missed 31 measured shifts between two lines of one element in one sample by 0.12 eV on average, or 25% of their mean size (HSE06 by 0.12 eV and PBEsol by 0.14 eV), and by 0.6 at most, and had the right sign in 24 of the 25 of 0.2 eV or more. It missed 6 distances between lines of unlike elements by 0.17 eV on average, or 0.06% (HSE06 by 0.16 eV and PBEsol by 0.24 eV), and by 0.3 at most. In a change of those from one species or surface to another it missed by 0.23 eV, or 25% of the changes' mean size. That met our own marks. It had no case like this one, with such a species on this sort of substrate, so these values' errors may be larger. On the molecules by which we chose the PAW files, r²SCAN's shifts differed on average from those of all-electron PySCF, whose whole core relaxes, by 0.04 eV for Ge (1%; 5 molecules; 0.10 eV in the final-state part alone). In tests on a few insulators and semiconductors, a line moved by 0.03 eV on average and 0.16 at most with the holes twice as far apart, at the same coverage (21 holes, in PBEsol); by 0.03 eV on average and 0.10 at most with a thicker slab (9 holes, in PBEsol); by 0.01 eV on average and 0.08 at most with a finer k-mesh (15 holes, in PBEsol); by 0.03 eV on average and 0.13 at most with a cutoff of 600 eV and exact projectors (9 holes, in r²SCAN). No shift of a surface species from a free molecule was checked against measurements, and such a one also has the error of the face's vacuum level. The lines are for this coverage, and include the field of the species in the other cells. In three PBEsol tests outside metals, a quarter of the coverage moved a line by 0.14 to 0.37 eV, or 14 to 27% of the species' change to the vacuum level. A line also depends on its structure: bonds 0.02 Å shorter moved one molecule's Hf 4f by 0.22 eV.", "substrate": {"about": "Its own lines are of a hole on one atom near the clean slab's middle, which is only 4 Å under its outermost atoms, moved by their initial-state shifts to the mean of that element's atoms there.", "binding_energy_eV": {"Ge 3d5/2": {"r²SCAN": 33.8, "HSE06": 33.82, "PBEsol": 33.82}}, "standard_deviation_of_those_atoms'_levels_in_r²SCAN_eV": {"Ge": 0.07}, "electronic_permittivity_in_the_slab's_middle_in_r²SCAN": 15.4, "change_of_the_vacuum_level_from_the_clean_face's_in_r²SCAN_eV": -0.08}, "lines": [{"line": "Ge 3d5/2", "atom": "Ge1", "which_is": "Ge in GeH3, bonded to 3 H, and to Ge of the surface", "atoms_like_it_with_itself": 1, "bond_lengths_ang": {"H": [1.52, 1.53, 1.53], "surface Ge": [2.42]}, "height_over_the_clean_face's_outermost_heavy_atom_ang": 1.9, "binding_energy_eV": {"r²SCAN": 34.82, "HSE06": 34.84, "PBEsol": 34.74}, "shifts": [{"from": "the substrate's own line", "eV": {"r²SCAN": 1.02, "HSE06": 1.02, "PBEsol": 0.92}, "initial-state_part_in_r²SCAN_eV": 0.04, "final-state_part_in_r²SCAN_eV": 0.98}, {"from": "free GeH4's Ge bonded to 4 H", "eV": {"r²SCAN": -2.03, "HSE06": -2.01, "PBEsol": -2.11}, "initial-state_part_in_r²SCAN_eV": 0.53, "final-state_part_in_r²SCAN_eV": -2.56}], "in_r²SCAN": {"bader_charge_without_and_with_the_hole_e": [0.95, 0.84], "species'_gain_of_bader_electrons_with_the_hole": 0.59, "correction_for_the_hole's_images_already_included_eV": 2.55}}, {"line": "Ge 3d5/2", "atom": "Ge2", "which_is": "surface Ge bonded to 3 Ge, and to Ge of the species", "atoms_like_it_with_itself": 1, "bond_lengths_ang": {"Ge": [2.45, 2.45, 2.5], "species Ge": [2.42]}, "height_over_the_clean_face's_outermost_heavy_atom_ang": -0.4, "binding_energy_eV": {"r²SCAN": 34.02, "HSE06": 34.1, "PBEsol": 34.01}, "shifts": [{"from": "the substrate's own line", "eV": {"r²SCAN": 0.22, "HSE06": 0.27, "PBEsol": 0.18}, "initial-state_part_in_r²SCAN_eV": 0.17, "final-state_part_in_r²SCAN_eV": 0.05}], "in_r²SCAN": {"bader_charge_without_and_with_the_hole_e": [-0.01, -0.38], "correction_for_the_hole's_images_already_included_eV": 2.25}}, {"line": "Ge 3d5/2", "atom": "Ge3", "which_is": "surface Ge bonded to H and 3 Ge", "atoms_like_it_with_itself": 1, "bond_lengths_ang": {"H": [1.55], "Ge": [2.46, 2.46, 2.59]}, "height_over_the_clean_face's_outermost_heavy_atom_ang": -0.4, "binding_energy_eV": {"r²SCAN": 33.44, "HSE06": 33.45, "PBEsol": 33.49}, "shifts": [{"from": "the substrate's own line", "eV": {"r²SCAN": -0.36, "HSE06": -0.37, "PBEsol": -0.34}, "initial-state_part_in_r²SCAN_eV": -0.51, "final-state_part_in_r²SCAN_eV": 0.15}], "in_r²SCAN": {"bader_charge_without_and_with_the_hole_e": [0.24, -0.03], "correction_for_the_hole's_images_already_included_eV": 2.2}}], "agreement_of_the_functionals": {"shifts_whose_sign_they_agree_on": 4, "shifts_whose_sign_they_disagree_on": 0, "their_mean_span": "0.08 eV, or 9% of the shifts' mean size"}, "clean_face's_top_atoms'_binding_energies_in_r²SCAN_eV": ["Ge bonded to 3 Ge, 0.0 Å deep: 33.29", "Ge bonded to 4 Ge, 1.6 Å deep: 33.65", "Ge bonded to 3 Ge, 0.8 Å deep: 33.86"], "structure": {"about": "In Å, with z along the outward normal. The atoms with lines are numbered, and the rest of the species and the slab's nearest atoms follow.", "cell_ang": [[11.313, 0.0, 0.0], [0.0, 11.313, 0.0], [0.0, 0.0, 23.0]], "atoms": ["Ge1 0.00 0.00 0.00", "Ge2 0.42 -0.41 -2.34", "Ge3 -3.51 3.52 -2.27", "H -1.09 1.06 0.13", "H 1.28 0.49 0.67", "H -0.46 -1.29 0.67", "H -3.02 3.03 -0.89", "Ge -1.49 -1.33 -3.58", "Ge 1.33 1.50 -3.58", "Ge -4.48 1.61 -3.48", "Ge -1.60 4.49 -3.48", "Ge 2.16 -2.16 -2.76", "Ge -5.32 5.32 -1.84"]}, "run_times": ["the ground state of a slab in VASP, in PBEsol and then r²SCAN, with its answer to a field (77 atoms): 1,448 s on 16 vCPUs (AMD EPYC).", "the ground state of a slab in VASP, in PBEsol and then r²SCAN and then HSE06 (77 atoms): 2,026 s on 16 vCPUs (Intel Xeon).", "a core hole of a slab in VASP, in PBEsol and then r²SCAN, 3 runs (77 atoms): 475 to 615 s each on 16 vCPUs (AMD EPYC).", "a core hole of a slab in VASP, in PBEsol and then r²SCAN and then HSE06, 3 runs (77 atoms): 1,433 to 2,466 s each on 16 vCPUs (AMD EPYC, Intel Xeon)."]}